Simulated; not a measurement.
{"formula": "K2Pt", "space_group": "Fm-3m", "property": "relaxed structure and formation energy", "method": {"name": "r²SCAN", "program": "our DFT code", "known_error": "On alloys and other crystals with few anions or none in our tests, it missed measured formation enthalpies by 0.05 eV per atom and volumes by 1.5% on average. Its competing phases and elements may have used one too. Put on one zero, their energies agreed within 0.13 meV per atom in nine of ten, but about one magnetic run in fifty ended in another state."}, "notes": ["A learned potential took the relaxation's first steps, and DFT finished it. No distortion of lower symmetry was looked for, except any that an order of spins or orbitals brings, so the crystal may be unstable against one.", "The values with spin–orbit coupling rest on a further run, with no atom moved. All the others leave it out. In our tests on six compounds, our DFT code and VASP differed by 0.01 eV per atom on average in the coupling's effect on the formation energy.", "The hull is built from a list of measured and predicted phases of these elements, in the same method. Most of those were relaxed by a learned potential and then loosely by DFT, which in a few left the potential's cell as it was.", "In our tests the cohesive energies of 22 transition metals missed by 0.4 eV per atom on average, and a compound carries its elements' errors in proportion.", "The formation energy is relative to bcc K and fcc Pt.", "In an intermetallic compound, boride, carbide or silicide of a transition metal, the gap in r²SCAN can be too wide as well as too narrow.", "With spin–orbit coupling a gap in r²SCAN is usually too narrow, so it needn't be nearer the real one than the gap without."], "structure": {"cell": {"a": 7.547}, "sites": [["K", "8c", 0.25, 0.25, 0.25], ["Pt", "4a", 0, 0, 0]], "relaxed_in": "r²SCAN", "before_relaxation": {"source": "a calculated one from the Materials Project", "space_group": "Fm-3m", "cell": {"a": 7.563}, "sites": [["K", "8c", 0.25, 0.25, 0.25], ["Pt", "4a", 0, 0, 0]]}}, "values": {"formation_energy_eV_per_atom": -0.031, "energy_above_hull_meV_per_atom": 139, "cohesive_energy_eV_per_atom": 2.49, "band_gap_eV": 1.57, "gap_is_direct": false, "least_direct_gap_eV": 1.63, "density_g_per_cm3": 4.22, "volume_Å3_per_atom": 35.83, "magnetic_order": "none", "formation_energy_with_spin_orbit_eV_per_atom": 0.045, "band_gap_with_spin_orbit_eV": 1.13, "least_direct_gap_with_spin_orbit_eV": 1.2, "dimensions_of_bonding": 3, "is_polar": false, "nearest_neighbours_Å": {"K–Pt": 3.27}, "neighbours": {"K": "4 Pt at 3.27 Å and 6 K at 3.77 Å", "Pt": "8 K at 3.27 Å [cube]"}, "lowest_mixture_of_other_formulas": [{"formula": "K7Pt12", "space_group": "P-1", "share_of_atoms": 0.528, "formation_energy_eV_per_atom": -0.321, "structure_is_from": "our own calculations"}, {"formula": "K", "share_of_atoms": 0.472}], "energy_above_that_mixture_meV_per_atom": 139}, "notes_on_the_results": {"notes": ["An estimate puts this formula's other structure higher. It rests on a stored DFT result in our DFT code's r²SCAN+rVV10, shifted by a fit to the scale of our DFT code's r²SCAN. Only the shift depends on a structure that a learned potential relaxed. The nearest is in space group P6_3/mmc, and is estimated to lie about 25 meV per atom higher.", "The relaxed crystal is itself among the listed phases, one from the Materials Project, and the Materials Project or the COD lists a sample in its space group.", "No moments survive from a start with parallel spins.", "The band gap is indirect, from X to L. The least direct gap lies at L."]}, "run_times": {"relaxation_and_ground_state": ["Our DFT code, r²SCAN single point, 2 runs (3 atoms): 4 s (4×4×4 k-mesh) and 5 s (5×5×5 k-mesh, spin-polarised) on 4 vCPUs (AMD EPYC).", "Our DFT code, r²SCAN relaxation, 2 runs (3 atoms): 7 s (5×5×5 k-mesh, 4 steps) and 9 s (7×7×7 k-mesh, 2 steps) on 4 vCPUs (AMD EPYC).", "Our DFT code, r²SCAN single point with band energies, 2 runs (3 atoms, 5×5×5 k-mesh): 6 s (bands at 6 k-points) and 7 s (bands at 31 k-points) on 4 vCPUs (AMD EPYC).", "Our DFT code, r²SCAN+SOC single point with band energies, 2 runs (3 atoms, 4×4×4 k-mesh): 7 s (bands at 8 k-points) and 7 s (with a search for the band edges over many further k-points) on 4 vCPUs (AMD EPYC).", "Together these used 3.5 vCPU-minutes."]}}